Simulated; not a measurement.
{"material": "amorphous SiO₂/largely crystalline HfO₂ with an oxide layer of Pr", "family": "dipole layers between amorphous silica and largely crystalline hafnia", "design": {"dopant": "Pr", "codopant": null, "share": 50}, "added_cations_1e14_per_cm2": {"Pr": 7.26}, "method": "Learned potentials made this structure. NEP89 quenched the two films, and PET-MAD relaxed them, and then, with every mass set to 25 u, melted the middle of the stack at 5000 K, held it at 3200 K for 4.5 ps, cooled it to 1400 K in 9 ps and then to 100 K, and relaxed it. r²SCAN in our DFT code at 500 eV (PAW, Γ point, dipole correction) then relaxed it for up to 12 steps, towards 0.12 eV/Å. Atoms tagged 0 stayed where the potentials put them, and those tagged 2 moved as one body. The undoped stacks' and crystalline oxides' values were calculated beforehand in our DFT code, with the same PAW files. A threshold shift is the vacuum step of a blank, which is the same stack with a layer of HfO₂, less this stack's. The learned potential is poor for open 4f shells, so it melted La in place of Pr, and only the DFT relaxation tells the two apart. There Pr is trivalent, with its 4f electrons held in the core, so their levels are left out of the gap.", "check_against_measurements": "This method missed its check: for six elements, differences between mean shifts were 0.32 V off, where 0.25 was allowed and predicting no change gives 0.44. That supports a large change's direction, and not its size. The other quantities are unchecked. No measured shift was compared for Pr.", "limits": "There is no silicon channel, gate metal or fixed charge, and the layer was put at the interface by hand. The potentials have no explicit long-range electrostatics. PET-MAD's energies favour large dipoles more than r²SCAN's do, so it probably exaggerates differences between layers. The slab's free faces can set its gap. The melt's height is fixed by an assumed volume for each oxide, which the added thickness mostly repeats.", "note": "This is one small glass. Its step scatters from glass to glass by 0.6 to 1.2 V, depending on the layer, so only the mean of many is a prediction. A state's shares are as our DFT code divides it among the atoms, and another division would give other shares.", "caution": "Some of these results are doubtful; see the notes after them.", "zero_of_the_shifts": "The blank only adds HfO₂ to HfO₂, which should shift nothing, yet its vacuum step lies 0.26 ± 0.05 V from that of the stack with no layer, for an unknown cause. So the zero of these shifts is unsure by about that much, and those from the blank were mostly more negative than the measured ones.", "threshold_shift_of_all_cells_V": {"mean": -0.682, "standard_error": 0.071, "cells": 128, "mean_from_the_stack_with_no_layer": -0.417}, "r2SCAN": {"vacuum_step_hafnia_less_silica_eV": -1.69, "slab_gap_eV": 3.958, "highest_filled_state_shares": {"O": 0.94, "Si": 0.01, "Hf": 0.01, "Pr": 0.04}, "lowest_empty_state_shares": {"O": 0.4, "Si": 0.0, "Hf": 0.6, "Pr": 0.0}, "threshold_shift_V": 0.4, "largest_force_left_eV_per_angstrom": 0.119, "dopants": {"Pr": {"effective_coordination_number": 5.6, "oxygen_bond_angstrom": 2.412, "share_of_its_oxygens_on_Si": 0.55, "share_of_its_oxygens_on_Hf": 0.45}}, "Si_O_Si_bridges": 41, "oxygens_on_one_Si": 15, "O_O_bonds": 0}, "structure_from_the_learned_potentials": {"cell_angstrom": [10.5, 10.5, 29.0], "elements": "O O O Si O Si Si Si Si O O O Si O O Si O O Si O Si O O Si O Si O Si O Si O O O O O Si O O Si O Si O O O O O O Si O O O O O O O Si O Si Si Si Si O Si O O O O O Si O O O O Hf O Hf Hf O O O O O O O O O Hf Hf O O O Hf O Hf O O O O Hf O Hf O O O Hf O Hf Hf O O O O Hf Hf Hf O Hf Hf O Hf O O O Hf Hf Hf O O O Hf O Hf O O O O O O O O Hf O O O O O O O O O O Pr O O Pr O Pr Pr Pr O Pr Pr Pr O", "tags": "10100111100101111100001100001000111111010101001000010001111010110101010022122122122221112121112222212211211121221221111211112212122111212111122211111111111111111111", "positions_angstrom": [[3.213, 5.642, 9.721], [8.64, 5.703, 7.371], [2.098, 9.792, 9.02], [5.654, 4.928, 6.561], [6.681, 10.021, 8.67], [5.323, 0.368, 8.524], [9.484, 6.788, 12.049], [3.895, 6.659, 10.821], [1.882, 4.988, 9.06], [6.353, 4.644, 8.007], [8.553, 8.902, 7.252], [10.1, 3.582, 14.07], [1.719, 0.686, 8.352], [6.132, 8.937, 11.686], [10.174, 7.872, 11.08], [10.099, 9.513, 11.088], [4.624, 0.831, 9.89], [0.994, 10.181, 11.421], [2.967, 1.622, 5.782], [2.766, 3.223, 5.472], [8.082, 9.222, 8.75], [2.188, 3.916, 7.84], [7.584, 7.874, 9.606], [9.508, 0.112, 13.866], [8.873, 7.211, 5.224], [7.969, 4.474, 8.218], [9.904, 9.843, 5.212], [2.728, 4.519, 6.425], [9.788, 5.261, 11.562], [0.227, 0.651, 5.752], [0.451, 7.987, 6.593], [4.494, 1.259, 5.289], [9.847, 2.639, 11.001], [1.479, 1.683, 9.597], [7.941, 3.61, 12.467], [3.304, 8.756, 8.692], [1.165, 4.202, 10.232], [9.165, 9.948, 12.403], [8.563, 2.838, 5.83], [1.867, 2.53, 12.061], [8.208, 5.837, 5.8], [8.181, 4.332, 9.798], [2.876, 1.287, 7.377], [3.434, 4.391, 14.92], [8.455, 3.114, 7.443], [5.592, 3.574, 5.696], [3.274, 6.449, 12.294], [9.53, 8.482, 6.039], [0.432, 0.506, 7.368], [6.58, 5.996, 5.753], [1.726, 0.815, 5.09], [3.653, 8.174, 10.173], [4.114, 5.325, 6.686], [0.811, 6.047, 8.379], [7.326, 1.817, 5.414], [6.731, 7.629, 10.989], [5.538, 6.518, 10.81], [0.954, 2.689, 10.759], [0.435, 6.817, 16.484], [1.43, 6.865, 7.127], [8.592, 3.098, 13.935], [1.761, 5.754, 5.976], [8.894, 3.948, 11.193], [6.172, 0.808, 15.624], [8.563, 4.352, 5.144], [10.036, 6.805, 13.55], [5.712, 1.647, 7.528], [4.418, 9.61, 7.905], [5.797, 2.002, 5.957], [9.267, 9.878, 9.697], [2.737, 7.598, 7.758], [9.898, 2.016, 5.448], [8.165, 3.042, 22.096], [9.639, 10.041, 23.481], [9.67, 5.738, 16.239], [9.641, 3.041, 23.481], [1.802, 8.291, 22.378], [1.157, 6.622, 18.04], [0.435, 4.789, 23.848], [2.915, 6.541, 22.093], [9.55, 4.923, 19.414], [5.636, 6.543, 21.899], [8.494, 1.292, 23.909], [3.242, 4.791, 23.907], [8.163, 6.544, 22.097], [3.826, 2.464, 17.15], [10.442, 9.746, 16.369], [5.49, 9.728, 16.427], [0.434, 8.292, 23.851], [9.587, 7.958, 16.933], [5.635, 10.042, 21.9], [2.697, 8.304, 18.208], [7.086, 6.558, 18.399], [0.212, 6.448, 19.852], [0.388, 3.04, 21.893], [5.683, 1.291, 23.856], [2.917, 3.042, 22.092], [8.494, 8.294, 23.91], [4.389, 3.04, 23.483], [6.62, 2.781, 18.194], [7.052, 1.293, 22.385], [3.241, 1.292, 23.906], [3.78, 7.084, 17.152], [1.499, 2.932, 18.265], [7.054, 4.792, 22.383], [6.755, 1.297, 20.324], [5.628, 6.438, 19.746], [0.151, 10.076, 19.792], [0.386, 10.04, 21.894], [4.262, 1.359, 19.762], [0.386, 6.542, 21.894], [8.495, 4.794, 23.908], [5.278, 9.984, 19.84], [7.05, 8.293, 22.386], [1.804, 4.79, 22.378], [1.568, 1.177, 20.204], [8.02, 1.321, 18.723], [0.132, 3.126, 19.703], [6.711, 4.732, 20.329], [4.386, 10.041, 23.484], [6.773, 8.391, 20.218], [9.312, 2.704, 18.092], [6.091, 5.933, 15.018], [2.76, 1.331, 18.393], [1.803, 1.292, 22.377], [9.639, 6.542, 23.48], [3.926, 10.007, 17.861], [5.683, 4.791, 23.853], [9.498, 1.261, 20.135], [4.386, 6.54, 23.483], [5.638, 3.041, 21.899], [7.935, 8.414, 18.372], [1.456, 4.818, 20.284], [9.543, 8.217, 19.703], [3.241, 8.291, 23.905], [4.467, 4.832, 19.158], [0.434, 1.292, 23.848], [6.622, 10.158, 18.346], [9.208, 10.248, 18.026], [4.29, 8.155, 19.626], [5.478, 3.133, 19.768], [2.914, 10.042, 22.094], [8.163, 10.042, 22.097], [5.682, 8.291, 23.858], [4.707, 1.45, 13.196], [4.973, 9.025, 14.663], [8.811, 9.578, 14.932], [7.592, 3.496, 15.127], [8.553, 1.443, 13.784], [7.843, 7.004, 12.092], [1.541, 5.949, 15.582], [6.379, 0.016, 13.265], [0.403, 0.32, 14.658], [1.597, 8.362, 20.098], [8.113, 4.531, 17.381], [1.325, 10.229, 18.012], [3.124, 0.547, 11.591], [1.366, 4.79, 13.508], [2.813, 4.687, 17.284], [1.347, 8.328, 16.228], [8.0, 7.101, 14.88], [5.17, 2.908, 15.046], [4.11, 6.792, 14.64], [6.951, 8.419, 16.569]]}, "structure_after_r2SCAN": {"cell_angstrom": [10.5, 10.5, 29.0], "elements": "O O O Si O Si Si Si Si O O O Si O O Si O O Si O Si O O Si O Si O Si O Si O O O O O Si O O Si O Si O O O O O O Si O O O O O O O Si O Si Si Si Si O Si O O O O O Si O O O O Hf O Hf Hf O O O O O O O O O Hf Hf O O O Hf O Hf O O O O Hf O Hf O O O Hf O Hf Hf O O O O Hf Hf Hf O Hf Hf O Hf O O O Hf Hf Hf O O O Hf O Hf O O O O O O O O Hf O O O O O O O O O O Pr O O Pr O Pr Pr Pr O Pr Pr Pr O", "tags": "10100111100101111100001100001000111111010101001000010001111010110101010022122122122221112121112222212211211121221221111211112212122111212111122211111111111111111111", "positions_angstrom": [[3.212, 5.609, 9.686], [8.64, 5.703, 7.371], [2.12, 9.806, 9.038], [5.654, 4.928, 6.561], [6.681, 10.021, 8.67], [5.324, 0.37, 8.523], [9.467, 6.779, 11.995], [3.889, 6.614, 10.786], [1.87, 4.98, 9.049], [6.353, 4.644, 8.007], [8.553, 8.902, 7.252], [9.958, 3.412, 13.958], [1.719, 0.686, 8.352], [6.101, 8.849, 11.634], [10.181, 7.773, 10.955], [10.108, 9.417, 10.98], [4.638, 0.841, 9.887], [0.956, 10.1, 11.41], [2.967, 1.622, 5.782], [2.766, 3.223, 5.472], [8.082, 9.222, 8.75], [2.188, 3.916, 7.84], [7.581, 7.857, 9.563], [9.286, -0.012, 13.619], [8.873, 7.211, 5.224], [7.969, 4.474, 8.218], [9.904, 9.843, 5.212], [2.728, 4.519, 6.425], [9.796, 5.219, 11.605], [0.227, 0.651, 5.752], [0.451, 7.987, 6.593], [4.494, 1.259, 5.289], [9.786, 2.631, 10.916], [1.463, 1.671, 9.595], [7.837, 3.618, 12.367], [3.308, 8.747, 8.699], [1.152, 4.195, 10.23], [9.04, 9.785, 12.186], [8.563, 2.838, 5.83], [1.764, 2.495, 12.039], [8.208, 5.837, 5.8], [8.187, 4.405, 9.788], [2.876, 1.287, 7.377], [3.182, 4.28, 14.748], [8.455, 3.114, 7.443], [5.592, 3.574, 5.696], [3.266, 6.339, 12.251], [9.53, 8.482, 6.039], [0.432, 0.506, 7.368], [6.58, 5.996, 5.753], [1.726, 0.815, 5.09], [3.633, 8.141, 10.177], [4.114, 5.325, 6.686], [0.811, 6.047, 8.379], [7.326, 1.817, 5.414], [6.706, 7.571, 10.911], [5.525, 6.453, 10.728], [0.892, 2.678, 10.715], [0.029, 6.626, 16.134], [1.43, 6.865, 7.127], [8.45, 2.963, 13.783], [1.761, 5.754, 5.976], [8.86, 3.949, 11.164], [5.908, 0.639, 15.5], [8.563, 4.352, 5.144], [9.936, 6.905, 13.51], [5.712, 1.647, 7.528], [4.422, 9.603, 7.917], [5.797, 2.002, 5.957], [9.322, 9.853, 9.602], [2.737, 7.598, 7.758], [9.898, 2.016, 5.448], [7.626, 2.859, 21.706], [9.099, 9.858, 23.091], [9.248, 5.562, 15.894], [9.101, 2.858, 23.091], [1.262, 8.108, 21.988], [0.698, 6.397, 17.712], [-0.105, 4.606, 23.459], [2.375, 6.358, 21.703], [9.019, 4.755, 19.043], [5.096, 6.36, 21.509], [7.954, 1.109, 23.52], [2.703, 4.608, 23.517], [7.624, 6.361, 21.707], [3.414, 2.296, 16.915], [10.048, 9.565, 16.099], [5.054, 9.577, 16.128], [-0.106, 8.109, 23.462], [9.165, 7.775, 16.546], [5.095, 9.858, 21.51], [2.208, 8.095, 17.886], [6.575, 6.391, 18.043], [-0.308, 6.252, 19.474], [-0.151, 2.857, 21.503], [5.143, 1.108, 23.466], [2.377, 2.858, 21.703], [7.955, 8.11, 23.52], [3.849, 2.857, 23.093], [6.097, 2.639, 17.748], [6.512, 1.11, 21.995], [2.702, 1.109, 23.516], [3.404, 6.846, 16.946], [0.99, 2.725, 17.894], [6.514, 4.609, 21.993], [6.257, 1.167, 19.911], [5.082, 6.249, 19.346], [-0.38, 9.914, 19.428], [-0.154, 9.857, 21.504], [3.739, 1.164, 19.45], [-0.153, 6.359, 21.504], [7.956, 4.611, 23.519], [4.751, 9.797, 19.484], [6.51, 8.11, 21.996], [1.264, 4.607, 21.988], [1.038, 1.011, 19.844], [7.506, 1.162, 18.287], [-0.394, 2.941, 19.309], [6.172, 4.543, 19.931], [3.846, 9.858, 23.094], [6.264, 8.199, 19.855], [8.805, 2.546, 17.725], [5.962, 5.552, 15.046], [2.268, 1.147, 18.065], [1.263, 1.109, 21.987], [9.1, 6.359, 23.091], [3.429, 9.817, 17.518], [5.144, 4.608, 23.464], [8.962, 1.08, 19.742], [3.847, 6.357, 23.094], [5.098, 2.858, 21.509], [7.425, 8.231, 18.044], [0.93, 4.623, 19.898], [9.046, 8.031, 19.328], [2.702, 8.108, 23.515], [3.924, 4.637, 18.808], [-0.106, 1.109, 23.459], [6.126, 9.944, 18.027], [8.713, 10.056, 17.667], [3.776, 7.992, 19.334], [4.96, 2.937, 19.352], [2.374, 9.859, 21.704], [7.623, 9.859, 21.707], [5.142, 8.108, 23.468], [4.559, 1.426, 13.124], [4.636, 8.894, 14.343], [8.427, 9.506, 14.621], [7.383, 3.192, 14.952], [8.371, 1.332, 13.455], [7.813, 6.908, 11.995], [1.195, 5.771, 15.323], [6.256, -0.041, 13.175], [0.126, 0.17, 14.485], [1.09, 8.175, 19.732], [7.603, 4.429, 17.033], [0.841, 10.059, 17.704], [3.055, 0.558, 11.518], [1.239, 4.644, 13.314], [2.324, 4.478, 17.0], [0.969, 8.14, 15.992], [7.748, 6.994, 14.61], [4.962, 2.796, 14.983], [3.998, 6.55, 14.571], [6.52, 8.257, 16.208]]}, "notes_on_the_results": {"known_limit": "Where our DFT code holds a lanthanide's 4f shell in the core, it uses pslibrary's PAW files with an added f projector. That projector was set by agreement with VASP, so a repeat in VASP isn't wholly independent. "}, "run_times": ["melt and quench of 2 cells with the learned potential PET-MAD, 64 runs (164 atoms): 1,977 to 4,476 s each on 4 vCPUs (AMD EPYC, Intel Xeon).", "r²SCAN relaxation in our DFT code, 128 runs (164 atoms): 141 to 1,120 s each on 16 vCPUs (AMD EPYC, Intel Xeon).", "HSE06 single point in our DFT code, 4 runs (164 atoms): 504 to 854 s each on 16 vCPUs (AMD EPYC, Intel Xeon)."]}